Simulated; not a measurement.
{"formula": "MnAl", "space_group": "Pmma", "property": "magnetic moments under pressure", "method": {"name": "r²SCAN, from cells of slightly less and more volume with the shape and atoms relaxed, at 0 K", "program": "dft", "known_error": "In our tests of r²SCAN on three strongly magnetic metals, the net moment's fall with pressure was within 12% of the measured one in two of them, but three times too small in YFe₂, and in 29 crystals whose d ln m/d ln V was 1 or more, another meta-GGA found no magnetic order in half, and typically differed by a factor of two in the rest."}, "notes": ["r²SCAN can give V, Cr or Mn moments that are too large, or that the real metal lacks, and may then make it far too soft. In one test, on ten metals in which a third or more of the atoms were of those elements and had at least 1 μB, three bulk moduli were 24 to 43% below the measured ones, and the rest within 18%.", "The remaining notes are on the crystal's structure and ground state.", "r²SCAN can give a metal moments that are too large, or that the real one lacks, and can choose the wrong order.", "r²SCAN's large moments on Mn made several metals' volumes over 5% too large in our tests."], "caution": "The crystal's structure or ground state is in some doubt; see the notes after the results.", "values": {"log_moment_slope_with_log_volume": 1.07, "hydrostatic_bulk_modulus_GPa": 91.4}, "structure": {"cell": {"a": 13.201, "b": 2.786, "c": 4.554}, "sites": [["Mn", "2e", 0.25, 0, 0.0574], ["Mn", "4i", 0.0821, 0, 0.6861], ["Al", "2f", 0.25, 0.5, 0.5624], ["Al", "4j", 0.0836, 0.5, 0.1872]], "relaxed_in": "r²SCAN", "starting_structure": "a calculated one from the Alexandria database"}, "ground_state": {"method": "r²SCAN", "program": "dft", "energy_above_hull_meV_per_atom": 11, "magnetic_order": "antiferromagnetic"}, "notes_on_the_results": {"notes": ["With 2% less and more volume (steps of 0.02 in ln V), and the shape and atoms relaxed, in the same magnetic order, the pressure changes by +1.88 and −1.78 GPa, which is a bulk modulus of 91.4 GPa. Each 1% of volume changes a by 0.34%, b by 0.26% and c by 0.40%.", "The integral of the spin density's size, which is 1.76 μB per atom, changes by −2.21% when squeezed and by +2.06% when stretched, so d ln m/d ln V is 1.07.", "The remaining notes are on the crystal's structure and ground state.", "The crystal lies 11 meV per atom above another structure of this formula, one from the Materials Project in space group P4/mmm."]}, "run_times": {"this_property": ["r²SCAN relaxation in a fixed cell, 6 runs (24 atoms, 270 k-points, spin-polarised): from 38 s to 46 s (both of those: 3 steps) on 16 vCPUs (AMD EPYC), summing to 4.3 min."]}}